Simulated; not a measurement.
{"formula": "Zr4C2S", "space_group": "R-3m", "property": "plasma frequency and Fermi velocity", "method": {"name": "r²SCAN", "program": "The DFT code and BoltzTraP2 26.3.1", "known_error": "In our tests on 28 metals, its plasma frequencies missed the measured ones by 13% in the median and were mostly too high, most of all in the magnets Fe and FeSn, at 1.7 and 2.6 times the measured."}, "notes": ["BoltzTraP2 interpolated the bands from 515 irreducible k-points. The sums over the Fermi surface are at 300 K, without spin–orbit coupling. The plasma frequency is Drude's, unscreened. All electrons are taken to have one mean free path λ, which isn't calculated. Correlations that make electrons heavier are left out.", "These are the figures of the magnetic order that is given, and can change much with that order."], "caution": "The crystal's structure or ground state is in some doubt; see the notes after the results.", "structure": {"cell": {"a": 3.397, "c": 34.382}, "sites": [["Zr", "6c", 0, 0, 0.1257], ["Zr", "6c", 0, 0, 0.2798], ["C", "6c", 0, 0, 0.4217], ["S", "3a", 0, 0, 0]], "relaxed_in": "r²SCAN", "starting_structure": "a calculated one from the Alexandria database"}, "values": {"plasma_frequency_eV": 2.01, "rms_fermi_velocity_1e5_m_per_s": 2.53, "resistivity_times_mean_free_path_1e-16_ohm_m2": 38.6, "lowest_plasma_frequency_eV": 0.88, "highest_plasma_frequency_eV": 2.38, "resistivity_times_mean_free_path_along_best_axis_1e-16_ohm_m2": 28.4, "resistivity_times_mean_free_path_along_worst_axis_1e-16_ohm_m2": 139, "spin_polarisation_of_current_percent": 19}, "ground_state": {"method": "r²SCAN", "program": "dft", "energy_above_hull_meV_per_atom": 42, "magnetic_order": "ferromagnetic", "kind_of_order_is_decided_in_this_method": false}, "notes_on_the_results": {"notes": ["The plasma frequency is 2.38 eV in the ab plane and 0.88 along c, with a root mean square of 2.01.", "The resistivity times λ is 28.4 × 10⁻¹⁶ Ω m² in the ab plane and 139 along c, with a harmonic mean of 38.6.", "The mean plasma frequency is 1.55 eV for the majority spin and 1.28 eV for the minority spin, which add in squares. In these sums the two spins have 0.35 and 0.04 states per eV and atom, with root-mean-square velocities of 2.08 and 4.77 × 10⁵ m/s. With one relaxation time, the current's spin polarisation is 19%, in favour of the majority spin.", "The remaining notes are on the crystal's structure and ground state.", "The magnetic order is undecided, since a rougher run with opposed spins, which are slight within the atomic spheres, ended near or below parallel spins and wasn't followed up. DFT often gives a metal weak moments that the real one lacks, so this one's may not be real."]}, "run_times": {"this_property": ["r²SCAN single point with band energies, 5 runs (7 atoms, 1,024 k-points, spin-polarised): from 15 s (bands at 320 k-points) to 17 s (bands at 515 k-points) on 16 vCPUs (AMD EPYC), summing to 82 s.", "BoltzTraP2, band interpolation and Boltzmann transport, 3 runs (7 atoms, 7 bands): from 5 s (72 irreducible k-points) to 6 s (515 irreducible k-points) on 4 vCPUs (AMD EPYC), summing to 16 s.", "Together these used 23 vCPU-minutes."]}}